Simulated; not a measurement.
{"formula": "Na4PuO4(OH)3·2H2O", "space_group": "P-1", "property": "vacancy", "of": {"defect": "Pu vacancy", "charge": 0}, "method": {"name": "r²SCAN supercell, relaxed in a fixed cell", "program": "dft", "known_error": "In 25 pure metals the vacancy's energy was 0.3 eV from the measured one on average and up to 1.1 eV off, and five vacancies other than O's in compounds with a gap were 0.2 to 1.1 eV too low; no alloy or metallic compound was checked, and of magnetic compounds only two oxides, whose O vacancies were 0.3 and 0.9 eV too high."}, "notes": ["It is in a ferromagnetic supercell of 126 atoms that repeats every 11.2 Å.", "In the compound the chemical potential of Pu is at most its element's, and wherever it is lower, the vacancy costs less by as much.", "Only the neutral defect was calculated, though in a crystal with a gap a charged one may cost less.", "The values leave out spin–orbit coupling.", "The remaining notes are on the crystal's structure and ground state.", "A partly filled 5f shell has several states in r²SCAN, and a calculation can end in one that is up to 0.1 eV per atom above the lowest, with another gap and another ranking of the magnetic orders.", "r²SCAN puts the filled 5f levels of plutonium too high and the empty ones too low, so the real gap may be much wider than r²SCAN's, as it was by 1.5 to 2 eV in our tests of three dioxides.", "With spin–orbit coupling a gap in r²SCAN is usually too narrow, so it needn't be nearer the real one than the gap without.", "r²SCAN can choose the wrong magnetic order, or give one to a crystal that really has none."], "caution": "Some of these results are doubtful; see the notes after them.", "structure": {"cell": {"a": 5.902, "b": 8.029, "c": 10.823, "alpha": 104.33, "beta": 101.17, "gamma": 106.42}, "sites": [["Na", "2i", 0.0241, 0.2193, 0.0931], ["Na", "2i", 0.1146, 0.3518, 0.4249], ["Na", "2i", 0.2895, 0.0329, 0.584], ["Na", "2i", 0.4465, 0.1591, 0.9243], ["Pu", "2i", 0.1351, 0.9144, 0.2485], ["O", "2i", 0.017, 0.1979, 0.5964], ["O", "2i", 0.0788, 0.9477, 0.7471], ["O", "2i", 0.1081, 0.2722, 0.8958], ["O", "2i", 0.2504, 0.5801, 0.637], ["O", "2i", 0.2566, 0.6327, 0.8836], ["O", "2i", 0.2912, 0.0362, 0.0932], ["O", "2i", 0.3161, 0.4506, 0.2789], ["O", "2i", 0.3515, 0.7812, 0.2411], ["O", "2i", 0.3771, 0.1038, 0.3916], ["H", "2i", 0.0873, 0.3304, 0.6312], ["H", "2i", 0.206, 0.5101, 0.8914], ["H", "2i", 0.2534, 0.6135, 0.7864], ["H", "2i", 0.3511, 0.687, 0.6217], ["H", "2i", 0.327, 0.5688, 0.2665], ["H", "2i", 0.4272, 0.147, 0.1471], ["H", "2i", 0.4895, 0.4545, 0.3096]], "relaxed_in": "r²SCAN", "starting_structure": "a measured one from the Crystallography Open Database"}, "values": {"formation_energy_with_its_atom_put_in_its_element_eV": 13.76, "the_same_with_no_atom_moved_eV": 21.4, "element_as": "distorted δ-Pu (space group I4/mmm, not its usual form, antiferromagnetic in r²SCAN, unlike the real metal)", "change_of_net_moment_muB": -4.0}, "ground_state": {"method": "r²SCAN", "program": "dft", "energy_above_hull_meV_per_atom": 0, "magnetic_order": "ferromagnetic", "kind_of_order_is_decided_in_this_method": false}, "notes_on_the_results": {"notes": ["Relaxing moves the nearest atoms: 4 O by 0.20 to 0.61 Å inwards. That counts only the distance from the site, and the whole move is up to 1.12 Å. The distances that shorten by 0.4 Å or more, to under 3.6 Å, are 2 O–O from 2.64 to 1.27 Å, 1 H–O from 1.57 to 1.03 Å, 2 Na–O from 3.87 to 3.16 Å, 1 Na–O from 3.95 to 3.13 Å, 1 H–Na from 3.41 to 2.96 Å, 1 Na–O from 4.03 to 3.59 Å and 23 more, which may include new bonds. Further out, 4 H move by 0.6 to 0.8 Å.", "The crystal's gap in r²SCAN is 2.30 eV, and the vacancy leaves 3.0 electrons in it, about 0.4 eV above the valence band, and 5.0 electrons in it, about 0.9 eV above the valence band. Its empty levels lie down to about 0.3 eV under the conduction band, and further filled levels lie up to about 0.2 eV above the valence band.", "A learned potential (PET-OMat) gave DFT its first guess. It also pushed the atoms around this vacancy to look for other minima, and the lowest that it reached in that way led DFT to the same energy as another starting structure. Eight further starting structures for DFT had a new bond between two of the vacancy's anions, or one anion moved into the empty site. One of the first kind gave the lowest form. Also relaxed: the same site from a starting structure with bonded anions, 0.08 eV higher (its largest move is H's 0.89 Å, its shortest new contact is O–O at 1.27 Å and its highest filled level lies about 1.1 eV above the valence band); the same site from its first guess, 0.31 eV higher (its largest move is O's 1.42 Å, its shortest new contact is O–O at 1.24 Å and its highest filled level lies about 1.4 eV above the valence band); the same site from a starting structure with bonded anions, 2.60 eV higher (its largest move is O's 2.07 Å, its shortest new contact is H–O at 1.04 Å and its highest filled level lies about 0.5 eV above the valence band); the same site from a starting structure with an anion in the empty site, 2.86 eV higher; the same site from a starting structure with an anion in the empty site, 3.02 eV higher; the same site from the undistorted crystal, 5.75 eV higher; the same site from a starting structure with an anion in the empty site, 6.58 eV higher; the same site from a starting structure with an anion in the empty site, 7.28 eV higher.", "The supercell may have ended in another state of the 5f electrons than the perfect crystal, which would shift this energy.", "The remaining notes are on the crystal's structure and ground state.", "The ground state's moments on plutonium are the spins alone, without the orbital moments that spin–orbit coupling brings. The real moments on plutonium, and their order, may be quite different, or they may vanish.", "The magnetic order is undecided, since the lowest states are too close to rank with confidence."]}, "run_times": {"this_property": ["The learned potential PET-OMat, relaxations of a supercell with a vacancy (125 atoms, 1 defect position): 6.4 min on 16 vCPUs (AMD EPYC).", "r²SCAN relaxation in a fixed cell, 11 runs (8 k-points, spin-polarised): from 23 min (126 atoms, 8 steps) to 2.2 h (125 atoms, 44 steps) on 16 vCPUs (AMD EPYC), summing to 15 h.", "r²SCAN relaxation in a fixed cell (125 atoms, 8 k-points, spin-polarised, 19 steps): 2.3 h on 32 vCPUs (AMD EPYC).", "r²SCAN single point, 6 runs (spin-polarised): from 41 s (42 atoms, 24 k-points) to 16 min (125 atoms, 18 k-points) on 16 vCPUs (AMD EPYC), summing to 55 min.", "r²SCAN single point (125 atoms, 8 k-points, spin-polarised): 18 min on 32 vCPUs (AMD EPYC).", "r²SCAN single point, with its SCF unconverged (125 atoms, 8 k-points, spin-polarised): 13 min on 16 vCPUs (AMD EPYC).", "r²SCAN relaxation in a fixed cell, with its SCF unconverged (125 atoms, 8 k-points, spin-polarised): 10 min on 16 vCPUs (AMD EPYC).", "Together these used 345 vCPU-hours.", "Its runs, timed or not, include those on the perfect crystal, but not any shared ones behind its element's energy."]}}